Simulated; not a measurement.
{"formula": "FeGa2S4", "space_group": "P-3m1", "property": "thermal expansion", "method": {"name": "harmonic phonons by finite displacements in r²SCAN+rVV10", "program": "The DFT code for the forces and phonopy 4.13 for the interpolation, with our own scripts for the force constants and sums", "known_error": "This calculation's forces are unsound, so the errors that the method had in our tests don't apply to it."}, "notes": ["The modes are counted in a larger cell than the crystal's primitive one, and each wave holds several of the crystal's own. So Γ, the zone's boundary and a wave that doubles the cell are here the larger cell's, and no frequency counts as the crystal's value at one of those.", "Wavevectors q are in the reciprocal axes of the conventional cell.", "The remaining notes are on the crystal's structure and ground state.", "A real form can lie above another if it is made at high pressure or temperature. DFT can also misrank two forms, as r²SCAN puts rutile above anatase, and hcp Co above bcc.", "Without a U, the gap in r²SCAN+rVV10 of a compound with moments on an open d shell can be several times too narrow.", "r²SCAN+rVV10 can choose the wrong magnetic order, or give one to a crystal that really has none."], "caution": "Some of these results are doubtful; see the notes after them.", "structure": {"cell": {"a": 3.638, "c": 12.181}, "sites": [["Fe", "1a", 0, 0, 0], ["Ga", "2d", "1/3", "2/3", 0.2864], ["S", "2d", "1/3", "2/3", 0.1059], ["S", "2d", "1/3", "2/3", 0.6305]], "relaxed_in": "r²SCAN+rVV10", "starting_structure": "a measured one from the Crystallography Open Database"}, "values": {"mean_linear_expansion_at_300_K_1e-6_per_K": null}, "ground_state": {"method": "r²SCAN+rVV10", "program": "dft", "energy_above_hull_meV_per_atom": 27, "magnetic_order": "antiferromagnetic"}, "notes_on_the_results": {"notes": ["No expansion was calculated, since the quasi-harmonic approximation needs every phonon to be real.", "Harmonic force constants are symmetric, but those from this crystal's frozen waves depart from that by up to 2 eV/Å², where under 0.01 is usual. So the waves' forces are unsound, perhaps because the electrons didn't keep one state as the atoms moved, and they don't show whether the crystal would distort. None of the spectrum's numbers counts as a value.", "There are imaginary modes at 8 of the 8 wavevectors that were calculated. The lowest calculated mode is 522i cm⁻¹ at q = (1/4, 0, 0). It has 95% of its kinetic energy on S, and moves the atoms mostly perpendicular to c. S moves furthest.", "In a magnet with a gap, an imaginary mode of over half the spectrum's highest frequency may mean that the electrons' calculated state is itself unstable, or nearly so, to another order of charges or orbitals. Its size may then be far off, and it needn't show that the real crystal distorts.", "The remaining notes are on the crystal's structure and ground state.", "The crystal lies 27 meV per atom above another structure of this formula, one from our own calculations in space group P-42m.", "In its magnetic order, a distortion shifts atoms by up to 0.07 Å, which is averaged out in the structure that is given."]}, "run_times": {"this_property": ["r²SCAN+rVV10 single point, 117 runs (spin-polarised): from 72 s (28 atoms, 96 k-points) to 24 min (56 atoms, 48 k-points) on 16 vCPUs (AMD EPYC), summing to 19 h.", "PBEsol+U single point, 4 runs (28 atoms, 20 k-points, spin-polarised): 43 to 51 s each on 4 vCPUs (AMD EPYC), summing to 3.1 min.", "PBEsol+U single point (28 atoms, 96 k-points, spin-polarised): 57 s on 16 vCPUs (AMD EPYC).", "PBEsol+U search for the lowest filling of the orbitals, 2 runs (28 atoms, 4 k-points, spin-polarised, light settings): 3.9 to 4.0 min each on 4 vCPUs (AMD EPYC).", "PBEsol+U relaxation, 4 runs (28 atoms, spin-polarised): from 21 s (36 k-points, 2 steps) to 77 s (32 k-points, 7 steps) on 16 vCPUs (AMD EPYC), summing to 3.1 min.", "PBEsol+U single point with band energies, 2 runs (28 atoms, 84 k-points, spin-polarised): 47 s (bands at 20 k-points) and 97 s (bands at 91 k-points) on 16 vCPUs (AMD EPYC).", "PBEsol+U DFPT permittivity and Born charges with their ground state (28 atoms, 84 k-points, 224-point k-mesh for the field's response in a reduced basis, spin-polarised): 15 min on 32 vCPUs (AMD EPYC).", "phonopy, phonon spectrum and thermal properties from given force constants (14 atoms): 7 s on 4 vCPUs (Intel Xeon).", "phonopy, phonon density of states from given force constants (14 atoms): 3 s on 4 vCPUs (Intel Xeon).", "Together these used 315 vCPU-hours."]}}